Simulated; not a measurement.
{"property": "core-level binding energies and their shifts (XPS)", "surface": "TiN(111), with a full layer of NH in the places of the next N", "species": "F (fluorine atom), adsorbed whole. It is bonded to 1 Ti of the surface. Within the slab 3 Ti–N bonds opened.", "structure_from": "r²SCAN+rVV10 in our DFT code relaxed it, after a search with a learned potential. It's the lowest structure found in which the adsorbate stays whole, and its reactions, which may lead lower, weren't searched for. In that functional it lies at -4.37 eV from the clean slab and the free adsorbate.", "series": ["Core levels after adsorption of single atoms on TiN(111), with a full layer of NH in the places of the next N, changing the element", "Core levels after adsorption of the radicals CH3, NH2, OH and F on TiN(111), with a full layer of NH in the places of the next N, changing the element", "Core levels after adsorption of F on NHx-ended nitrides, changing the nitride", "Core levels after adsorption of F on TiN(111), changing how the surface is ended"], "slab": "The slab was cut from the bulk crystal, with 7 atomic layers, of which 4 are Ti. The lowest 3 are held at the bulk's places. A held layer of O covers its back. Here its cell has 48 Ti, 48 N, 12 H, 12 O and F in all, on 0.93 nm², which makes 1.08 of the added species per nm². The full, ordered layer is an idealised ending.", "definition": "A binding energy is the energy that takes one electron out of that atom's core shell, with the other electrons relaxed and the nuclei held, as in the main line of an X-ray photoelectron spectrum (XPS). It counts from the Fermi level. For a shift from a gas, the clean face's work function is added. A shift is this line less the other, so that a positive one is a higher binding energy. Its initial-state part is the change in the depth of the shell's Kohn–Sham level without a hole, and its final-state part is the rest, which is negative where the hole is better screened. Satellites, multiplets and vibrations are left out.", "method": "Plane-wave PAW DFT in VASP 6.6.1, in r²SCAN, RPBE and PBEsol, all on that one structure, with a cutoff of 450 eV, real-space projectors, Gaussian smearing of 0.15 eV, a shifted 3×3 mesh, and the Coulomb kernel cut off across the vacuum. The PAW files are Ti_sv, N_GW, H, O and F. Each energy is the difference of two self-consistent total energies, with and without the hole (ΔSCF). The hole is spherical and has no spin, and the rest of the core is frozen. The runs have no spin. The electron goes to the Fermi level. Our own classical correction, for a charge and its mirror image with the calculated dipole, takes out the repulsion of the hole's periodic images. Charges are Bader's, from critic2, and count the hole's own. They're only a rough guide to a shift, since a hole makes its atom's basin swell, and the border between two atoms of one element moves easily. So a species' gain of Bader electrons overstates what the hole draws from the slab, most of all where its atom is bonded to the surface. A bond here is a distance within about 0.4 Å of the sum of two covalent radii.", "scale": "The calculation gives only differences, so each functional is made to match one measured line of each element, which no shift depends on: F 1s at 694.31 eV in HF gas (as given by Beach, 1985); Ti 2p3/2 at 453.8 eV from the Fermi level in titanium (as given by the X-Ray Data Booklet); N 1s at 405.52 eV in NH3 gas (as given by Jana and Herbert, 2023).", "known_errors": "Our lab check was on faces of metals, clean and with atoms or small molecules. r²SCAN missed 19 measured shifts of the substrate's own top atoms by 0.07 eV on average, or 20% of their mean size (RPBE by 0.06 eV and PBEsol by 0.06 eV), and by 0.1 at most, and had the right sign in 15 of the 15 of 0.2 eV or more. It missed 34 binding energies by 0.20 eV on average, or 0.05% (RPBE by 0.26 eV and PBEsol by 0.27 eV), and by 0.7 at most. In a change of those from one species or surface to another it missed by 0.29 eV, or 23% of the changes' mean size. That met our own marks. It had no case like this one, with such a species on this sort of substrate, so these values' errors may be larger. The scale of Ti is set in a metallic crystal, and carries over to other materials less well. On such scales r²SCAN's binding energies of gases were off from measurements by -0.1 to +0.1 eV for Sn, -1.2 to -0.3 eV for Ti, -1.1 to -0.3 eV for Cr, +0.3 to +0.4 eV for Fe and +0.2 to +0.9 eV for Co (at most 0.3%), and no other element was tested. A distance between such a line and another element's has that error too, and shifts between like compounds should be surer. On the molecules by which we chose the PAW files, r²SCAN's shifts differed on average from those of all-electron PySCF, whose whole core relaxes, by 0.03 eV for F (3%; 8 molecules; 0.01 eV in the final-state part alone), 0.09 eV for Ti (3%; 3 molecules; 0.10 eV in the final-state part alone) and 0.04 eV for N (1%; 8 molecules; 0.02 eV in the final-state part alone). In tests on Al, Cu or Ru, a line moved by 0.02 eV on average and 0.07 at most with the holes twice as far apart, at the same coverage (6 holes, in PBEsol); by 0.01 eV on average and 0.02 at most with a finer k-mesh (6 holes, in PBEsol); by 0.04 eV on average and 0.14 at most with a cutoff of 600 eV and exact projectors (6 holes, in r²SCAN). At the top of a tall species the holes' distance moved one by 0.11 eV. No thicker slab of a metal was tested. No shift of a surface species from a free molecule was checked against measurements, and such a one also has the error of the face's vacuum level. The lines are for this coverage, and include the field of the species in the other cells. In three PBEsol tests outside metals, a quarter of the coverage moved a line by 0.14 to 0.37 eV, or 14 to 27% of the species' change to the vacuum level. A line also depends on its structure: bonds 0.02 Å shorter moved one molecule's Hf 4f by 0.22 eV.", "substrate": {"about": "Its own lines are of a hole in a supercell of 128 atoms of the bulk crystal, at the slab's calculated lattice. The scales' crystals have lattices of their own, so even a pure metal's line can differ a little from the one that sets its scale.", "binding_energy_eV": {"Ti 2p3/2": {"r²SCAN": 454.73, "RPBE": 454.75, "PBEsol": 454.76}, "N 1s": {"r²SCAN": 397.22, "RPBE": 397.22, "PBEsol": 397.43}}, "clean_face's_work_function_eV": {"r²SCAN": 2.43, "RPBE": 2.39, "PBEsol": 2.54}, "work_function_with_the_species_in_r²SCAN_eV": 3.01}, "lines": [{"line": "F 1s", "atom": "F1", "which_is": "F, bonded to Ti of the surface", "atoms_like_it_with_itself": 1, "bond_lengths_ang": {"surface Ti": [1.79]}, "height_over_the_clean_face's_outermost_heavy_atom_ang": 2.5, "doubt": "With a hole in every cell the work function is under 2 eV, so the species probably draws too many electrons. In one such test, putting the holes twice as far apart cut those by 30%, and the line by 0.11 eV.", "binding_energy_eV": {"r²SCAN": 685.68, "RPBE": 685.53, "PBEsol": 685.57}, "shifts": [{"from": "free HF's F bonded to H", "eV": {"r²SCAN": -6.2, "RPBE": -6.39, "PBEsol": -6.2}, "initial-state_part_in_r²SCAN_eV": -1.62, "final-state_part_in_r²SCAN_eV": -4.58}], "in_r²SCAN": {"bader_charge_without_and_with_the_hole_e": [-0.68, 0.01], "species'_gain_of_bader_electrons_with_the_hole": 0.31, "correction_for_the_hole's_images_already_included_eV": -0.12}}, {"line": "Ti 2p3/2", "atom": "Ti2", "which_is": "surface Ti bonded to 3 N, and to F of the species", "atoms_like_it_with_itself": 1, "bond_lengths_ang": {"N": [1.91, 1.91, 1.91], "species F": [1.79]}, "height_over_the_clean_face's_outermost_heavy_atom_ang": 0.7, "binding_energy_eV": {"r²SCAN": 455.86, "RPBE": 455.74, "PBEsol": 455.69}, "shifts": [{"from": "the substrate's own line", "eV": {"r²SCAN": 1.14, "RPBE": 0.98, "PBEsol": 0.93}, "initial-state_part_in_r²SCAN_eV": 0.77, "final-state_part_in_r²SCAN_eV": 0.37}], "in_r²SCAN": {"bader_charge_without_and_with_the_hole_e": [2.13, 1.78], "correction_for_the_hole's_images_already_included_eV": 0.0}}], "agreement_of_the_functionals": {"shifts_whose_sign_they_agree_on": 2, "shifts_whose_sign_they_disagree_on": 0, "their_mean_span": "0.20 eV, or 5% of the shifts' mean size"}, "clean_face's_top_atoms'_binding_energies_in_r²SCAN_eV": ["Ti bonded to 6 N, 1.1 Å deep: 454.92", "Ti bonded to 6 N, 3.5 Å deep: 454.71"], "structure": {"about": "In Å, with z along the outward normal. The atoms with lines are numbered, and the rest of the species and the slab's nearest atoms follow.", "cell_ang": [[10.347, 0.0, 0.0], [-5.174, 8.961, 0.0], [0.0, 0.0, 22.0]], "atoms": ["F1 0.00 0.00 0.00", "Ti2 0.00 0.00 -1.79", "N 1.83 0.00 -2.33", "N -0.91 1.58 -2.33", "N -0.91 -1.58 -2.33", "H 2.43 -0.01 -1.51", "H -1.22 2.10 -1.51", "H -1.22 -2.11 -1.51", "H 1.72 2.98 -1.49", "H 1.72 -2.99 -1.49", "H -3.45 -0.01 -1.49", "Ti 0.03 -2.96 -3.61", "Ti -2.58 1.46 -3.61", "Ti 2.55 -1.50 -3.61", "Ti 0.03 2.96 -3.61", "Ti 2.55 1.51 -3.61", "Ti -2.58 -1.46 -3.61", "N 0.88 -1.52 -4.81", "N 0.88 1.52 -4.81", "N -1.76 0.00 -4.81", "N 1.73 3.00 -2.50", "N 1.73 -3.00 -2.50", "N -3.46 0.00 -2.50"]}, "run_times": ["the ground state of a slab in VASP, in PBEsol and then RPBE and then r²SCAN (121 atoms): 2,529 s on 16 vCPUs (AMD EPYC).", "a core hole of a slab in VASP, in PBEsol and then RPBE and then r²SCAN, 2 runs (121 atoms): 3,125 to 4,183 s each on 16 vCPUs (AMD EPYC)."]}